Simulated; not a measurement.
{"formula": "Lu2V2O7", "space_group": "Fd-3m", "property": "a calculation that gave no result", "of": {"calculation": "quasi-harmonic phonons", "settings": {"functional": "r2SCAN+U", "axes": false}}, "method": {"name": "quasi-harmonic phonons, for the crystal as relaxed in r²SCAN+U (U = 1 eV on V)", "program": "dft"}, "notes": ["The remaining notes are on the crystal's structure and ground state.", "r²SCAN+U can choose the wrong magnetic order, or give one to a crystal that really has none.", "A U can give moments to a compound with one d electron that really has none, as it does the metal SrVO₃, and VO₂, whose ions really pair."], "structure": {"origin_choice": 2, "cell": {"a": 9.904}, "sites": [["Lu", "16c", 0, 0, 0], ["V", "16d", 0.5, 0.5, 0.5], ["O", "8a", 0.125, 0.125, 0.125], ["O", "48f", 0.4178, 0.125, 0.125]], "relaxed_in": "r²SCAN+U (U = 1 eV on V)", "starting_structure": "a calculated one from the Materials Project"}, "ground_state": {"method": "r²SCAN+U", "program": "dft", "energy_above_hull_meV_per_atom": 35, "magnetic_order": "ferromagnetic"}, "notes_on_the_results": {"notes": ["The expansion isn't settled, since the crystal is unstable near the volume that zero-point motion gives it, with an imaginary mode of 44i cm⁻¹ at X, which has 50% of its kinetic energy on O. In a magnet that may only mean that small shifts of the atoms put the electrons in another state, or in a metal that the functional overstates the moments."]}, "run_times": {"this_calculation": ["The learned potential PET-OMat, relaxation, and quasi-harmonic phonons in supercells (22-atom unit cell): 3.2 min on 4 vCPUs (AMD EPYC).", "r²SCAN+U single point (22 atoms, 6×6×6 k-mesh, spin-polarised): 32 s on 4 vCPUs (AMD EPYC).", "r²SCAN+U single point, 7 runs (22 atoms, 6×6×6 k-mesh, spin-polarised): 26 to 35 s each on 4 vCPUs (AMD EPYC), summing to 3.7 min.", "r²SCAN+U single point, 10 runs (44 atoms, 108 k-points, spin-polarised): 2.7 to 5.2 min each on 16 vCPUs (AMD EPYC), summing to 42 min.", "Together these used 12 vCPU-hours."]}}